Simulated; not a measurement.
{"formula": "C12H18ClNO2", "space_group": "P2_1", "property": "band gap", "method": {"name": "HSE06, without phonons or spin–orbit coupling, but for the values that name the coupling", "program": "dft", "known_error": "In our tests on crystals of molecules or rare-gas atoms, HSE06's gap was 2 to 4.6 eV narrower than our G₀W₀'s and 3.8 narrower than one measured band gap, though 0.3 above one edge of absorption."}, "notes": ["HSE06's band edges were sought on its k-mesh, at points where the ground state's bands lie at or near their edges, and where its own levels pointed to a narrower gap. So a place that symmetry doesn't fix is usually taken from those bands, and is only rough.", "Coordinates of k are in the reciprocal axes of the conventional cell."], "caution": "The crystal's structure or ground state is in some doubt; see the notes after the results.", "values": {"band_gap_eV": 5.18, "gap_type": "indirect", "valence_top_at": "near k = (0.46, 0.46, 0.06)", "conduction_bottom_at": "Γ", "least_direct_gap_eV": 5.35, "least_direct_gap_at": "Γ", "band_gap_with_spin_orbit_eV": 5.18}, "structure": {"cell": {"a": 9.416, "b": 5.472, "c": 12.491, "beta": 104.82}, "sites": [["C", "2a", 0.0222, 0, 0.2498], ["C", "2a", 0.0425, 0.3311, 0.3933], ["C", "2a", 0.1118, 0.0999, 0.3605], ["C", "2a", 0.2538, 0.0322, 0.8606], ["C", "2a", 0.2252, 0.1287, 0.956], ["C", "2a", 0.3437, 0.1572, 0.8064], ["C", "2a", 0.2746, 0.1354, 0.3607], ["C", "2a", 0.2878, 0.3512, -0.0018], ["C", "2a", 0.2587, 0.4644, 0.0995], ["C", "2a", 0.2969, 0.3448, 0.2876], ["C", "2a", 0.4054, 0.3793, 0.8479], ["C", "2a", 0.3783, 0.4746, 0.9438], ["H", "2a", 0.0702, 0.7923, 0.604], ["H", "2a", 0.0098, 0.1356, 0.1839], ["H", "2a", 0.0874, 0.4497, 0.7436], ["H", "2a", 0.0386, 0.477, 0.3327], ["H", "2a", 0.0738, 0.8382, 0.225], ["H", "2a", 0.1019, 0.4017, 0.4742], ["H", "2a", 0.1147, 0.9586, 0.4234], ["H", "2a", 0.2072, 0.8582, 0.8283], ["H", "2a", 0.1562, 0.0299, -0.0011], ["H", "2a", 0.1488, 0.5462, 0.0827], ["H", "2a", 0.3659, 0.0781, 0.7327], ["H", "2a", 0.3157, 0.9666, 0.3331], ["H", "2a", 0.3383, 0.3505, 0.5064], ["H", "2a", 0.3523, 0.0408, 0.526], ["H", "2a", 0.3395, 0.6046, 0.134], ["H", "2a", 0.4747, 0.4789, 0.8058], ["H", "2a", 0.4285, 0.6456, 0.9772], ["H", "2a", 0.4742, 0.1928, 0.4723], ["O", "2a", 0.2632, 0.275, 0.1819], ["O", "2a", 0.3347, 0.5485, 0.3208], ["N", "2a", 0.3643, 0.1853, 0.4748], ["Cl", "2a", 0.3443, 0.6873, 0.5956]], "relaxed_in": "r²SCAN+rVV10", "starting_structure": "a measured one from the Crystallography Open Database"}, "ground_state": {"method": "r²SCAN+rVV10", "program": "dft", "energy_above_hull_meV_per_atom": 136, "band_gap_eV": 4.4, "magnetic_order": "none"}, "notes_on_the_results": {"notes": ["Spin–orbit coupling doesn't change the gap in r²SCAN on this structure, and so is taken not to change HSE06's.", "The remaining notes are on the crystal's structure and ground state.", "The crystal's relaxation moved far from the starting structure.", "Its volume ends 9% smaller than in the measured structure from which it began. The calculation leaves out thermal and zero-point expansion."]}, "run_times": {"this_property": ["HSE06 single point with band energies (68 atoms, 12 k-points, bands at 8 k-points): 33 s on 16 vCPUs (AMD EPYC).", "r²SCAN single point, 2 runs (68 atoms): 15 s (18 k-points) and 23 s (60 k-points) on 16 vCPUs.", "r²SCAN single point with band energies, 3 runs (68 atoms, 18 k-points): from 12 s (bands at 26 k-points) to 31 s (bands at 56 k-points) on 16 vCPUs (AMD EPYC), summing to 57 s.", "r²SCAN+SOC single point with band energies (68 atoms, 18 k-points, with a search for the band edges over many further k-points): 4.3 min on 16 vCPUs (Intel Xeon).", "Together these used 1.7 vCPU-hours.", "Of these, the runs added for a study of the band edges with spin–orbit coupling (methods run: r²SCAN, r²SCAN+SOC) used 94 vCPU-minutes.", "A calculation may also rest on runs that weren't added for it."]}}